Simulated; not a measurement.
{"formula": "AuSnSbTe3", "space_group": "P2_1/m", "property": "band gap", "method": {"name": "HSE06, without phonons or spin–orbit coupling, but for the values that name the coupling", "program": "dft", "known_error": "In our tests on 27 semiconductors to which it gave under 1 eV, HSE06 missed the measured gap by 0.2 eV on average."}, "notes": ["HSE06's band edges were sought on its k-mesh, at points where the ground state's bands lie at or near their edges, and where its own levels pointed to a narrower gap. So a place that symmetry doesn't fix is usually taken from those bands, and is only rough.", "The change that spin–orbit coupling makes to the gap is from HSE06 made self-consistent with it.", "Coordinates of k are in the reciprocal axes of the conventional cell."], "structure": {"cell": {"a": 8.457, "b": 4.308, "c": 10.024, "beta": 101.34}, "sites": [["Au", "2e", 0.0767, 0.25, 0.082], ["Sn", "2e", 0.1768, 0.25, 0.804], ["Sb", "2e", 0.6659, 0.25, 0.638], ["Te", "2e", 0.0777, 0.25, 0.3579], ["Te", "2e", 0.5869, 0.25, 0.3426], ["Te", "2e", 0.7152, 0.25, 0.9688]], "relaxed_in": "r²SCAN+rVV10", "starting_structure": "a calculated one from the Alexandria database"}, "values": {"band_gap_eV": 0.59, "gap_type": "indirect", "valence_top_at": "near k = (0.08, 0.05, −0.11)", "conduction_bottom_at": "near k = (0.28, 0.39, 0.42)", "least_direct_gap_eV": 0.87, "least_direct_gap_at": "near k = (0, 0.05, 0)", "band_gap_with_spin_orbit_eV": 0.55, "least_direct_gap_with_spin_orbit_eV": 0.78}, "ground_state": {"method": "r²SCAN+rVV10", "program": "dft", "energy_above_hull_meV_per_atom": 84, "band_gap_eV": 0.37, "band_gap_with_spin_orbit_eV": 0.35, "magnetic_order": "none"}, "notes_on_the_results": {"notes": ["The coupling changes the ground state's gap by at most a third, and on average narrows its direct gaps by under a third of the least one, so the bands are taken not to be inverted by it."]}, "run_times": {"this_property": ["HSE06 single point with band energies, 3 runs (12 atoms, bands at 13 k-points): from 29 s (12 k-points) to 52 s (48 k-points) on 16 vCPUs (AMD EPYC), summing to 2.0 min.", "HSE06+SOC single point with band energies (12 atoms, 30 k-points, bands at 3 k-points): 2.5 min on 32 vCPUs (AMD EPYC).", "Together these used 1.9 vCPU-hours."]}}